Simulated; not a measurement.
{"formula": "Na2BaV2O7", "space_group": "R32", "property": "Bader charges", "method": {"name": "r²SCAN, with Bader's analysis of the density", "program": "our DFT code", "known_error": "In our tests on over 100 crystals, our DFT code's and VASP's mean charges of an element differed by 0.01 e in the median, and by about 0.3 e at most, in perchlorates, where our DFT code's match a calculation with all the electrons."}, "notes": ["A Bader charge is not an oxidation state: in a salt it's usually smaller, and in an alloy it also counts how the atoms share the space.", "Our own script averages the atoms' charges, and gives any maximum of the density on a bond between two like atoms of a non-metal or metalloid to those atoms.", "The remaining notes are on the crystal's structure and ground state.", "In a chromate or an alkali metal's vanadate, the gap in r²SCAN can be too wide, as four were by 15 to 23% in our tests."], "values": {"mean_charges_e": {"Na": 0.9, "Ba": 1.69, "V": 2.25, "O": -1.14}, "mean_basin_volumes_Å3": {"Na": 9.8, "Ba": 26.9, "V": 7.9, "O": 20.8}}, "structure": {"cell": {"a": 5.831, "c": 23.851}, "sites": [["Na", "6c", 0, 0, 0.2392], ["Ba", "3a", 0, 0, 0], ["V", "6c", 0, 0, 0.425], ["O", "3b", 0, 0, 0.5], ["O", "18f", 0.0013, 0.2748, 0.5976]], "relaxed_in": "r²SCAN", "starting_structure": "a calculated one from the Alexandria database"}, "ground_state": {"method": "r²SCAN", "program": "our DFT code", "energy_above_hull_meV_per_atom": 80, "magnetic_order": "none"}, "notes_on_the_results": {"notes": ["The basins leave out 11% of the cell, where the density is under 0.001 electrons per bohr³."]}, "run_times": {"this_property": ["Our DFT code, r²SCAN single point with Bader charges (12 atoms, 196 k-points): 23 s on 4 vCPUs (Intel Xeon)."]}}